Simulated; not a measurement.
{"material": "amorphous Zr₀.₇Nb₀.₃O₂.₁₅ on SiGe₃", "family": "amorphous insulators on silicon, germanium and other cubic channels", "design": {"channel": "SiGe3", "host": "Zr", "guest": "Nb", "share": 0.3, "nitrogen": 0}, "what": "one periodic stack of amorphous Zr₀.₇Nb₀.₃O₂.₁₅ and SiGe₃(001), with two interfaces", "formula": "Nb12Zr28Ge64O102Si24", "method": "A stack is periodic, with two abrupt interfaces on SiGe₃(001), and has no native oxide, interlayer, hydrogen or fixed charge. The insulator has just enough extra anions to take the electrons of the faces' cut bonds. The channel is an unstrained, ordered cell of eight atoms, and not a random alloy. The insulator was melted and quenched between the faces by the learned potential PET-MAD, with every mass set to 25 u, under restraints that keep the channel whole, its back bonds free of anions, the anions apart and the film unpolarised. Then r²SCAN relaxed it for up to about eight steps at one k-point, with the channel's inner planes held, and lined up the two sides by the potentials at their atoms. The insulator's edges are medians over 6 cells of the glass alone, which PET-MAD quenched and r²SCAN relaxed. They are from PBE0 with 1/ε∞ of exact exchange, in one snapshot of PET-MAD's zero-point and 300 K vibrations. The channel's edges are HSE06's at r²SCAN's lattice, with the valence edge raised as spin–orbit coupling raises r²SCAN's. The code is our DFT code, but for the channel's lattice and spin–orbit shift and the glass's ε∞, which are VASP's.", "check_against_measurements": {"summary": "This method failed its check, against internal photoemission from one group on 12 channels and photoemission from seven groups on silicon. Between channels, a change in the insulator's conduction edge over the channel's valence edge was 0.68 eV off (root mean square), where 0.5 was allowed and predicting no change gives 0.70. A change of insulator was 0.69 eV off for electrons, against 0.64, and 0.87 for holes, against 0.92. Without silica, both were about twice as far off as predicting no change. Against internal photoemission, the conduction edges of insulators other than silica lay 0.5 eV too low on silicon, on average, and 0.5 eV too high on germanium. Barriers for holes were 0.7 eV too high on average, and Al₂O₃'s and HfO₂'s on silicon 0.9 to 2.3 eV too high. Nine of the alloy channels weren't compared, SiGe among them. The channel's gap, which the barrier for electrons subtracts, is unchecked, as are the density, the permittivity and the bonds.", "properties": {}}, "caveats": ["The potential feels no long-range field, and it sets where the ions near the interface end up, and so the interface's dipole. Melting eight pairs again in r²SCAN moved their mean barriers by up to 0.7 eV, and the standard errors leave that out.", "A stack has a gap if r²SCAN gives it over 0.3 eV at its one k-point. The others are averaged in, and the mean is unsound if they are the majority.", "By our own rule, a cell is partly crystallised if its cations' strongest Bragg peak is over half a perfect crystal's. Glassy ones have 0.15 to 0.4 of it, and some lie between.", "The hybrid's gaps of these glasses can miss those of real films by about 2 eV either way. Silica's is 9.9 eV against a measured 8.9 (Afanas'ev and Stesmans, 2000)."], "this_stack": {"electron_barrier_ev": 0.834, "hole_barrier_ev": 3.402, "r2scan_gap_at_one_k_point_ev": 1.121}, "mean_of_all_stacks": {"electron_barrier_ev": 1.269, "hole_barrier_ev": 2.968, "percent_with_a_gap": 100.0}, "partly_crystallised": false, "strongest_bragg_peak_of_the_cations": 0.359, "mean_atom_of_the_channel_faces": {"bonds_to_insulator_anions": 2.125, "bonds_to_insulator_cations": 0.0, "bonds_along_the_face": 0.0, "share_with_under_four_bonds": 0.0}, "largest_force_left_ev_angstrom": 0.084, "quench_ps": 13.8, "structure_from_learned_potential": {"lattice_angstrom": [[11.229, 0.0, 0.0], [0.0, 11.229, 0.0], [0.0, 0.0, 32.535]], "sites_fractional": [["Ge", 0.0141, 0.028, 0.4277], ["Ge", 0.2289, 0.2384, 0.428], ["Ge", 0.029, 0.5089, 0.4243], ["Ge", 0.2294, 0.7207, 0.4291], ["Ge", 0.5205, 0.0216, 0.4304], ["Ge", 0.7268, 0.2406, 0.4321], ["Ge", 0.5193, 0.5239, 0.4296], ["Ge", 0.7385, 0.7296, 0.4349], ["Ge", 0.3726, 0.1225, 0.3879], ["Ge", 0.3752, 0.623, 0.3857], ["Ge", 0.8668, 0.1304, 0.3873], ["Ge", 0.8732, 0.6204, 0.3887], ["Si", 0.1359, 0.3767, 0.3816], ["Si", 0.1265, 0.8769, 0.39], ["Si", 0.6254, 0.3799, 0.3877], ["Si", 0.6347, 0.8772, 0.3908], ["Si", 0.2489, 0.9963, 0.3462], ["Si", 0.2549, 0.5018, 0.3427], ["Si", 0.7495, 0.9991, 0.3459], ["Si", 0.7497, 0.4982, 0.3455], ["Ge", 0.999, 0.2524, 0.3449], ["Ge", 0.9999, 0.7527, 0.347], ["Ge", 0.4994, 0.253, 0.3462], ["Ge", 0.5043, 0.7564, 0.3468], ["Ge", 0.1264, 0.1236, 0.302], ["Ge", 0.3736, 0.3764, 0.302], ["Ge", 0.1264, 0.6236, 0.302], ["Ge", 0.3736, 0.8764, 0.302], ["Ge", 0.6264, 0.1236, 0.302], ["Ge", 0.8736, 0.3764, 0.302], ["Ge", 0.6264, 0.6236, 0.302], ["Ge", 0.8736, 0.8764, 0.302], ["Ge", 0.0014, 0.9986, 0.2579], ["Ge", 0.2486, 0.2514, 0.2579], ["Ge", 0.0014, 0.4986, 0.2579], ["Ge", 0.2486, 0.7514, 0.2579], ["Ge", 0.5014, 0.9986, 0.2579], ["Ge", 0.7486, 0.2514, 0.2579], ["Ge", 0.5014, 0.4986, 0.2579], ["Ge", 0.7486, 0.7514, 0.2579], ["Ge", 0.3736, 0.1236, 0.2148], ["Ge", 0.3736, 0.6236, 0.2148], ["Ge", 0.8736, 0.1236, 0.2148], ["Ge", 0.8736, 0.6236, 0.2148], ["Si", 0.1264, 0.3764, 0.2147], ["Si", 0.1264, 0.8764, 0.2147], ["Si", 0.6264, 0.3764, 0.2147], ["Si", 0.6264, 0.8764, 0.2147], ["Si", 0.2486, 0.9986, 0.1726], ["Si", 0.2486, 0.4986, 0.1726], ["Si", 0.7486, 0.9986, 0.1726], ["Si", 0.7486, 0.4986, 0.1726], ["Ge", 0.0014, 0.2514, 0.1726], ["Ge", 0.0014, 0.7514, 0.1726], ["Ge", 0.5014, 0.2514, 0.1726], ["Ge", 0.5014, 0.7514, 0.1726], ["Ge", 0.1264, 0.1236, 0.1294], ["Ge", 0.3736, 0.3764, 0.1294], ["Ge", 0.1264, 0.6236, 0.1294], ["Ge", 0.3736, 0.8764, 0.1294], ["Ge", 0.6264, 0.1236, 0.1294], ["Ge", 0.8736, 0.3764, 0.1294], ["Ge", 0.6264, 0.6236, 0.1294], ["Ge", 0.8736, 0.8764, 0.1294], ["Ge", 0.0037, 0.9961, 0.0845], ["Ge", 0.2522, 0.2505, 0.0811], ["Ge", 0.0022, 0.4983, 0.0853], ["Ge", 0.2585, 0.7424, 0.0889], ["Ge", 0.4961, 0.0023, 0.0843], ["Ge", 0.7499, 0.2463, 0.0855], ["Ge", 0.5079, 0.4933, 0.0832], ["Ge", 0.7482, 0.7512, 0.0837], ["Ge", 0.371, 0.1171, 0.0349], ["Ge", 0.3546, 0.6001, 0.044], ["Ge", 0.8664, 0.1116, 0.0412], ["Ge", 0.8702, 0.6134, 0.0416], ["Si", 0.1283, 0.3843, 0.0394], ["Si", 0.1393, 0.8677, 0.048], ["Si", 0.6457, 0.3764, 0.0397], ["Si", 0.6116, 0.8698, 0.0422], ["Si", 0.2593, 0.9593, 0.9989], ["Si", 0.2, 0.4848, 0.9794], ["Si", 0.7247, 0.9967, 0.0003], ["Si", 0.7663, 0.4984, 0.9869], ["Ge", 0.971, 0.2761, 0.0044], ["Ge", 0.0445, 0.7159, 0.0078], ["Ge", 0.5307, 0.2337, 0.9959], ["Ge", 0.4609, 0.7529, 0.0023], ["O", 0.7685, 0.6912, 0.588], ["Nb", 0.3339, 0.9802, 0.82], ["O", 0.5396, 0.4644, 0.8792], ["O", 0.9944, 0.7872, 0.9594], ["Nb", 0.5325, 0.5417, 0.6841], ["O", 0.7672, 0.9109, 0.9613], ["Zr", 0.4769, 0.5243, 0.9373], ["O", 0.652, 0.769, 0.7868], ["O", 0.321, 0.5977, 0.9065], ["Zr", 0.3906, 0.7955, 0.6157], ["O", 0.0208, 0.2295, 0.9544], ["Zr", 0.3246, 0.3773, 0.6259], ["O", 0.7068, 0.0956, 0.5462], ["O", 0.9048, 0.4689, 0.7152], ["O", 0.6211, 0.1304, 0.4479], ["O", 0.307, 0.7533, 0.4757], ["Nb", 0.0142, 0.9601, 0.5286], ["O", 0.8777, 0.7328, 0.7235], ["O", 0.0586, 0.2458, 0.8796], ["Zr", 0.0682, 0.3601, 0.6871], ["O", 0.7627, 0.348, 0.9142], ["Zr", 0.4577, 0.4034, 0.8167], ["O", 0.8695, 0.7746, 0.8832], ["O", 0.466, 0.862, 0.7348], ["O", 0.881, 0.2903, 0.5516], ["Nb", 0.3265, 0.8954, 0.5054], ["Zr", 0.6223, 0.5667, 0.5898], ["Zr", 0.6828, 0.2698, 0.5356], ["O", 0.4949, 0.6831, 0.5837], ["Zr", 0.3367, 0.2202, 0.7499], ["O", 0.0126, 0.1485, 0.7975], ["O", 0.8451, 0.565, 0.7823], ["O", 0.1533, 0.9882, 0.6733], ["Zr", 0.1397, 0.1172, 0.9186], ["O", 0.6514, 0.0971, 0.6623], ["Zr", 0.252, 0.6211, 0.6827], ["O", 0.0989, 0.727, 0.8686], ["O", 0.0298, 0.0099, 0.8721], ["O", 0.5092, 0.2522, 0.5233], ["O", 0.4252, 0.2267, 0.6367], ["O", 0.482, 0.0608, 0.821], ["Zr", 0.6799, 0.1652, 0.9153], ["O", 0.439, 0.6786, 0.6683], ["O", 0.8429, 0.1215, 0.8986], ["O", 0.6699, 0.0204, 0.7514], ["O", 0.0958, 0.7178, 0.7054], ["O", 0.3928, 0.8264, 0.8165], ["Zr", 0.955, 0.3653, 0.9111], ["O", 0.9496, 0.9937, 0.4757], ["O", 0.6446, 0.3902, 0.6963], ["O", 0.1681, 0.9964, 0.9627], ["Zr", 0.4797, 0.7259, 0.7736], ["Nb", 0.1692, 0.5742, 0.8896], ["O", 0.5216, 0.268, 0.941], ["O", 0.2835, 0.1982, 0.9321], ["O", 0.1657, 0.8981, 0.8086], ["O", 0.4131, 0.9541, 0.6492], ["O", 0.8713, 0.9176, 0.5562], ["Zr", 0.2875, 0.1055, 0.6608], ["Nb", 0.9666, 0.4081, 0.5232], ["O", 0.5044, 0.2656, 0.7739], ["Zr", 0.6289, 0.1468, 0.797], ["O", 0.1316, 0.5047, 0.7278], ["Zr", 0.7676, 0.8557, 0.7551], ["O", 0.3484, 0.8797, 0.5614], ["O", 0.2719, 0.2915, 0.4756], ["O", 0.4089, 0.5745, 0.8074], ["O", 0.0604, 0.6198, 0.7924], ["Nb", 0.0432, 0.8683, 0.8416], ["O", 0.7995, 0.7512, 0.484], ["O", 0.1883, 0.9688, 0.4968], ["O", 0.2291, 0.2457, 0.7008], ["O", 0.5538, 0.0561, 0.9026], ["O", 0.8837, 0.4047, 0.9764], ["O", 0.9069, 0.1125, 0.6175], ["O", 0.7988, 0.0884, 0.8149], ["O", 0.6569, 0.4523, 0.548], ["O", 0.9163, 0.8161, 0.8074], ["O", 0.2742, 0.0805, 0.778], ["O", 0.2822, 0.0402, 0.8724], ["O", 0.6459, 0.4284, 0.806], ["O", 0.1081, 0.1466, 0.4415], ["O", 0.6575, 0.116, 0.9804], ["Zr", 0.0257, 0.8769, 0.6893], ["O", 0.6284, 0.2396, 0.856], ["Zr", 0.236, 0.5477, 0.7816], ["O", 0.3045, 0.3835, 0.7764], ["O", 0.9289, 0.5605, 0.5388], ["Zr", 0.8757, 0.7345, 0.5381], ["O", 0.9831, 0.3492, 0.6368], ["O", 0.3422, 0.4611, 0.9725], ["O", 0.5857, 0.5732, 0.7387], ["O", 0.617, 0.6364, 0.447], ["O", 0.2018, 0.4973, 0.8433], ["O", 0.5316, 0.4463, 0.6287], ["O", 0.7611, 0.5662, 0.8623], ["Nb", 0.6966, 0.4148, 0.8646], ["O", 0.0452, 0.7945, 0.5306], ["Zr", 0.9075, 0.6332, 0.8374], ["O", 0.317, 0.6591, 0.7421], ["O", 0.6884, 0.8434, 0.6966], ["Zr", 0.5414, 0.973, 0.6963], ["O", 0.7626, 0.3035, 0.4793], ["O", 0.6871, 0.2513, 0.6028], ["O", 0.1889, 0.4763, 0.65], ["O", 0.427, 0.1165, 0.7081], ["Zr", 0.0238, 0.2281, 0.5937], ["O", 0.7574, 0.2617, 0.7602], ["O", 0.3762, 0.2945, 0.8538], ["Nb", 0.9255, 0.164, 0.8474], ["O", 0.9883, 0.4146, 0.4653], ["O", 0.1315, 0.4502, 0.9345], ["O", 0.1559, 0.6255, 0.9817], ["O", 0.3853, 0.4611, 0.6877], ["O", 0.921, 0.9662, 0.7305], ["O", 0.4536, 0.4816, 0.4754], ["O", 0.8034, 0.6199, 0.9548], ["Zr", 0.8935, 0.1356, 0.7523], ["Zr", 0.733, 0.4379, 0.7495], ["Zr", 0.5949, 0.2645, 0.6522], ["Zr", 0.3863, 0.3658, 0.5138], ["O", 0.0785, 0.0784, 0.5603], ["O", 0.9834, 0.2257, 0.7141], ["O", 0.8675, 0.3246, 0.8482], ["O", 0.4519, 0.9705, 0.4766], ["O", 0.9077, 0.8339, 0.6452], ["O", 0.6713, 0.6226, 0.6536], ["O", 0.0994, 0.3591, 0.549], ["O", 0.2388, 0.7326, 0.6345], ["O", 0.3631, 0.8695, 0.9833], ["O", 0.1233, 0.617, 0.4479], ["O", 0.1998, 0.2262, 0.622], ["O", 0.5075, 0.6887, 0.955], ["O", 0.6334, 0.4848, 0.9668], ["O", 0.9847, 0.5247, 0.8817], ["Nb", 0.9774, 0.605, 0.7399], ["Zr", 0.7485, 0.0643, 0.6023], ["Nb", 0.8443, 0.7723, 0.9384], ["O", 0.6652, 0.8934, 0.6177], ["Zr", 0.4147, 0.1679, 0.8926], ["Nb", 0.7498, 0.7785, 0.6435], ["O", 0.3425, 0.4254, 0.5697]]}, "structure_after_r2scan": {"lattice_angstrom": [[11.229, 0.0, 0.0], [0.0, 11.229, 0.0], [0.0, 0.0, 32.535]], "sites_fractional": [["Ge", 0.0177, 0.0284, 0.4291], ["Ge", 0.2257, 0.2429, 0.43], ["Ge", 0.0235, 0.5108, 0.4227], ["Ge", 0.2247, 0.7178, 0.429], ["Ge", 0.5204, 0.0292, 0.4327], ["Ge", 0.7309, 0.2422, 0.432], ["Ge", 0.518, 0.525, 0.4275], ["Ge", 0.733, 0.731, 0.4326], ["Ge", 0.3717, 0.1275, 0.3899], ["Ge", 0.3721, 0.6238, 0.3853], ["Ge", 0.8704, 0.1289, 0.3882], ["Ge", 0.8708, 0.6237, 0.3876], ["Si", 0.1348, 0.3782, 0.3824], ["Si", 0.1274, 0.8781, 0.3909], ["Si", 0.6275, 0.381, 0.3879], ["Si", 0.6307, 0.8831, 0.3919], ["Si", 0.2508, 0.9981, 0.3466], ["Si", 0.2541, 0.5007, 0.3422], ["Si", 0.7494, 0.0, 0.346], ["Si", 0.7502, 0.4985, 0.3447], ["Ge", 0.0, 0.253, 0.3447], ["Ge", 0.0011, 0.7546, 0.3465], ["Ge", 0.5004, 0.2535, 0.3462], ["Ge", 0.5038, 0.758, 0.3467], ["Ge", 0.1264, 0.1236, 0.302], ["Ge", 0.3736, 0.3764, 0.302], ["Ge", 0.1264, 0.6236, 0.302], ["Ge", 0.3736, 0.8764, 0.302], ["Ge", 0.6264, 0.1236, 0.302], ["Ge", 0.8736, 0.3764, 0.302], ["Ge", 0.6264, 0.6236, 0.302], ["Ge", 0.8736, 0.8764, 0.302], ["Ge", 0.0014, 0.9986, 0.2579], ["Ge", 0.2486, 0.2514, 0.2579], ["Ge", 0.0014, 0.4986, 0.2579], ["Ge", 0.2486, 0.7514, 0.2579], ["Ge", 0.5014, 0.9986, 0.2579], ["Ge", 0.7486, 0.2514, 0.2579], ["Ge", 0.5014, 0.4986, 0.2579], ["Ge", 0.7486, 0.7514, 0.2579], ["Ge", 0.3736, 0.1236, 0.2148], ["Ge", 0.3736, 0.6236, 0.2148], ["Ge", 0.8736, 0.1236, 0.2148], ["Ge", 0.8736, 0.6236, 0.2148], ["Si", 0.1264, 0.3764, 0.2147], ["Si", 0.1264, 0.8764, 0.2147], ["Si", 0.6264, 0.3764, 0.2147], ["Si", 0.6264, 0.8764, 0.2147], ["Si", 0.2486, 0.9986, 0.1726], ["Si", 0.2486, 0.4986, 0.1726], ["Si", 0.7486, 0.9986, 0.1726], ["Si", 0.7486, 0.4986, 0.1726], ["Ge", 0.0014, 0.2514, 0.1726], ["Ge", 0.0014, 0.7514, 0.1726], ["Ge", 0.5014, 0.2514, 0.1726], ["Ge", 0.5014, 0.7514, 0.1726], ["Ge", 0.1264, 0.1236, 0.1294], ["Ge", 0.3736, 0.3764, 0.1294], ["Ge", 0.1264, 0.6236, 0.1294], ["Ge", 0.3736, 0.8764, 0.1294], ["Ge", 0.6264, 0.1236, 0.1294], ["Ge", 0.8736, 0.3764, 0.1294], ["Ge", 0.6264, 0.6236, 0.1294], ["Ge", 0.8736, 0.8764, 0.1294], ["Ge", 0.0021, 0.9974, 0.0852], ["Ge", 0.2501, 0.2515, 0.0816], ["Ge", 0.0005, 0.4995, 0.0853], ["Ge", 0.2574, 0.7433, 0.0888], ["Ge", 0.4945, 0.0031, 0.0847], ["Ge", 0.7483, 0.2467, 0.0851], ["Ge", 0.5055, 0.4962, 0.0835], ["Ge", 0.7487, 0.7507, 0.0843], ["Ge", 0.3665, 0.1172, 0.0352], ["Ge", 0.3495, 0.5979, 0.0436], ["Ge", 0.8652, 0.1101, 0.0408], ["Ge", 0.8671, 0.6128, 0.0408], ["Si", 0.1257, 0.3844, 0.0393], ["Si", 0.1343, 0.8674, 0.0487], ["Si", 0.6404, 0.3772, 0.0395], ["Si", 0.6084, 0.8672, 0.0435], ["Si", 0.2542, 0.9594, 0.0005], ["Si", 0.1975, 0.4874, 0.9807], ["Si", 0.7204, 0.9951, 0.0026], ["Si", 0.7557, 0.4943, 0.9879], ["Ge", 0.9666, 0.2761, 0.0043], ["Ge", 0.0383, 0.7182, 0.0077], ["Ge", 0.526, 0.2316, 0.997], ["Ge", 0.4558, 0.7545, 0.0039], ["O", 0.7416, 0.6738, 0.5848], ["Nb", 0.3248, 0.9698, 0.822], ["O", 0.5259, 0.4544, 0.8795], ["O", 0.9829, 0.7859, 0.9593], ["Nb", 0.5119, 0.5256, 0.6839], ["O", 0.7612, 0.9157, 0.9619], ["Zr", 0.4699, 0.5314, 0.937], ["O", 0.637, 0.7545, 0.7858], ["O", 0.3105, 0.6045, 0.9067], ["Zr", 0.3683, 0.7817, 0.6154], ["O", 0.0113, 0.2256, 0.9539], ["Zr", 0.302, 0.3621, 0.6247], ["O", 0.6831, 0.0706, 0.5431], ["O", 0.8883, 0.4551, 0.7152], ["O", 0.6225, 0.1383, 0.4523], ["O", 0.3045, 0.7505, 0.4757], ["Nb", 0.0007, 0.9464, 0.5287], ["O", 0.8615, 0.7185, 0.7232], ["O", 0.046, 0.2386, 0.8793], ["Zr", 0.0483, 0.3469, 0.6869], ["O", 0.7547, 0.3319, 0.9142], ["Zr", 0.4452, 0.3922, 0.8166], ["O", 0.8549, 0.7666, 0.8833], ["O", 0.45, 0.8505, 0.7356], ["O", 0.843, 0.2768, 0.5541], ["Nb", 0.3214, 0.8916, 0.5053], ["Zr", 0.5955, 0.5467, 0.5868], ["Zr", 0.6551, 0.2404, 0.5322], ["O", 0.4701, 0.6621, 0.5844], ["Zr", 0.3199, 0.2095, 0.75], ["O", 0.9969, 0.1367, 0.7956], ["O", 0.8296, 0.5523, 0.7823], ["O", 0.1304, 0.9736, 0.6726], ["Zr", 0.1318, 0.1115, 0.9187], ["O", 0.6294, 0.0824, 0.6615], ["Zr", 0.2329, 0.6089, 0.6835], ["O", 0.0837, 0.7208, 0.8688], ["O", 0.0236, 0.0039, 0.8708], ["O", 0.4834, 0.2226, 0.5203], ["O", 0.4037, 0.2135, 0.6387], ["O", 0.4746, 0.0454, 0.8207], ["Zr", 0.6718, 0.148, 0.9169], ["O", 0.418, 0.6636, 0.6685], ["O", 0.8296, 0.1034, 0.895], ["O", 0.6571, 0.0096, 0.7507], ["O", 0.0773, 0.7036, 0.7059], ["O", 0.3825, 0.8147, 0.8183], ["Zr", 0.9454, 0.3601, 0.9113], ["O", 0.9446, 0.9909, 0.4761], ["O", 0.6282, 0.3772, 0.6948], ["O", 0.1619, 0.9976, 0.9644], ["Zr", 0.4634, 0.7147, 0.7744], ["Nb", 0.16, 0.5721, 0.891], ["O", 0.5143, 0.2543, 0.9416], ["O", 0.273, 0.1965, 0.9316], ["O", 0.1576, 0.8871, 0.8089], ["O", 0.3912, 0.9385, 0.6493], ["O", 0.8553, 0.9043, 0.5557], ["Zr", 0.2621, 0.0935, 0.6608], ["Nb", 0.9207, 0.3851, 0.5156], ["O", 0.4888, 0.2543, 0.7733], ["Zr", 0.6162, 0.1366, 0.7967], ["O", 0.1141, 0.4914, 0.7283], ["Zr", 0.7471, 0.8414, 0.7517], ["O", 0.3403, 0.8689, 0.5614], ["O", 0.2688, 0.3034, 0.4768], ["O", 0.3948, 0.5625, 0.8071], ["O", 0.0439, 0.6062, 0.7927], ["Nb", 0.0316, 0.8608, 0.8408], ["O", 0.7942, 0.7533, 0.4822], ["O", 0.1772, 0.9562, 0.4994], ["O", 0.2066, 0.2305, 0.7016], ["O", 0.5433, 0.0437, 0.9038], ["O", 0.8751, 0.4024, 0.9757], ["O", 0.8786, 0.1016, 0.6162], ["O", 0.7859, 0.0846, 0.8136], ["O", 0.5903, 0.4237, 0.5449], ["O", 0.905, 0.806, 0.8072], ["O", 0.2627, 0.0759, 0.7821], ["O", 0.2773, 0.0305, 0.8742], ["O", 0.634, 0.4124, 0.8068], ["O", 0.1077, 0.148, 0.4453], ["O", 0.6513, 0.1137, 0.9827], ["Zr", 0.0039, 0.8596, 0.6876], ["O", 0.6133, 0.2271, 0.8575], ["Zr", 0.2201, 0.5347, 0.7825], ["O", 0.2885, 0.3714, 0.7774], ["O", 0.8846, 0.5376, 0.5325], ["Zr", 0.8597, 0.7199, 0.5361], ["O", 0.965, 0.338, 0.636], ["O", 0.3377, 0.4587, 0.9701], ["O", 0.568, 0.5563, 0.7383], ["O", 0.6133, 0.6378, 0.4468], ["O", 0.1931, 0.493, 0.8449], ["O", 0.5091, 0.4306, 0.6286], ["O", 0.7498, 0.5503, 0.8631], ["Nb", 0.6819, 0.4006, 0.866], ["O", 0.0281, 0.7781, 0.5314], ["Zr", 0.893, 0.6245, 0.8381], ["O", 0.2987, 0.6477, 0.7428], ["O", 0.6677, 0.8277, 0.6943], ["Zr", 0.519, 0.9597, 0.695], ["O", 0.768, 0.2993, 0.4821], ["O", 0.653, 0.2277, 0.5988], ["O", 0.1714, 0.4649, 0.6504], ["O", 0.4026, 0.0981, 0.7087], ["Zr", 0.993, 0.2211, 0.5905], ["O", 0.7409, 0.2503, 0.7584], ["O", 0.3651, 0.2815, 0.8529], ["Nb", 0.9158, 0.1566, 0.8467], ["O", 0.9695, 0.4111, 0.4602], ["O", 0.125, 0.4508, 0.9359], ["O", 0.149, 0.6274, 0.9817], ["O", 0.3666, 0.4451, 0.6892], ["O", 0.9022, 0.9512, 0.7288], ["O", 0.4544, 0.477, 0.4729], ["O", 0.7921, 0.6223, 0.9569], ["Zr", 0.8748, 0.1206, 0.7513], ["Zr", 0.7162, 0.4254, 0.749], ["Zr", 0.5747, 0.2503, 0.6509], ["Zr", 0.392, 0.3668, 0.5144], ["O", 0.0562, 0.0648, 0.5622], ["O", 0.9621, 0.2127, 0.7125], ["O", 0.8563, 0.3157, 0.8478], ["O", 0.4448, 0.9725, 0.4771], ["O", 0.8849, 0.8115, 0.6439], ["O", 0.6485, 0.6063, 0.6515], ["O", 0.0548, 0.338, 0.5427], ["O", 0.2169, 0.723, 0.6356], ["O", 0.3571, 0.8697, 0.9843], ["O", 0.1151, 0.6182, 0.4482], ["O", 0.1781, 0.2153, 0.6221], ["O", 0.5049, 0.6929, 0.9559], ["O", 0.6271, 0.4818, 0.9633], ["O", 0.9755, 0.5175, 0.8814], ["Nb", 0.9606, 0.5907, 0.7404], ["Zr", 0.7244, 0.0456, 0.6001], ["Nb", 0.8321, 0.772, 0.9388], ["O", 0.6407, 0.8766, 0.6157], ["Zr", 0.4088, 0.1631, 0.8942], ["Nb", 0.7264, 0.7593, 0.6402], ["O", 0.3194, 0.4107, 0.5692]]}, "definitions": "The barrier for holes is the channel's valence edge less the insulator's, and that for electrons is the insulator's conduction edge less the channel's. By our own rule, the glass's valence edge passes over one filled level for every 20 anions, which in oxides usually puts it 0.2 to 0.7 eV under the highest, and with nitrogen can put it further. Its conduction edge passes over up to as many empty levels that are spread over fewer than ten atoms.", "run_times": ["r²SCAN and HSE06 on the channel's crystal in our DFT code (8 atoms): 227 s on 16 vCPUs (AMD EPYC).", "melt, quench and vibrations of the glass with PET-MAD, 6 runs (104 atoms): 1,535 to 2,185 s each on 4 vCPUs (AMD EPYC).", "r²SCAN relaxation of the glass in our DFT code, 6 runs (104 atoms): 171 to 678 s each on 16 vCPUs (AMD EPYC, Intel Xeon).", "levels of the glass in our DFT code, once with HSE06 and twice with dielectric-dependent PBE0, 6 runs (104 atoms): 225 to 460 s each on 16 vCPUs (AMD EPYC, Intel Xeon).", "melt and quench of the insulator on the channel with PET-MAD, 10 runs (230 atoms): 650 to 1,394 s each on 16 vCPUs (AMD EPYC, Intel Xeon).", "r²SCAN relaxation of the stack in our DFT code, 10 runs (230 atoms): 234 to 613 s each on 16 vCPUs (AMD EPYC, Intel Xeon)."]}